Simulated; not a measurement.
{"formula": "WSe6ICl6", "space_group": "P-1", "property": "magnetic ground state among collinear orders", "method": {"name": "r²SCAN+U+rVV10 (U = 3 eV on W)", "program": "dft", "known_error": "On oxides and halides with a U in our tests, it told rightly whether a magnet has a net moment or is an antiferromagnet in 158 of 184, missed measured ordered moments by 0.3 μB on average, and gave an order to 10 of 11 that really have none. Its competing phases and elements may have used one too. Put on one zero, their energies agreed within 0.13 meV per atom in nine of ten, but about one magnetic run in fifty ended in another state."}, "notes": ["The moments are spins alone, and a site's is that within a sphere whose radius is about 0.4 of its atom's shortest bond. That holds only a third to three quarters of a 4d or 5d ion's spin.", "The values with spin–orbit coupling rest on a further run, with no atom moved and the spins started along c. All the others leave it out.", "The magnetic orders were compared without spin–orbit coupling, which is strong on W, and can change which is lowest.", "A U can give moments to a compound with one d electron that really has none, as it does the metal SrVO₃, and VO₂, whose ions really pair."], "caution": "Some of these results are doubtful; see the notes after them.", "structure": {"cell": {"a": 6.666, "b": 7.407, "c": 8.014, "alpha": 92.51, "beta": 98.06, "gamma": 95.83}, "sites": [["W", "1a", 0, 0, 0], ["Se", "2i", 0.3533, 0.7215, 0.6235], ["Se", "2i", 0.4366, 0.4822, 0.2274], ["Se", "2i", 0.4762, 0.2449, 0.62], ["I", "1g", 0, 0.5, 0.5], ["Cl", "2i", 0.0841, 0.0131, 0.2939], ["Cl", "2i", 0.1244, 0.7181, 0.983], ["Cl", "2i", 0.3237, 0.1439, 0.9735]], "relaxed_in": "r²SCAN+U+rVV10 (U = 3 eV on W)", "starting_structure": "a calculated one from the Materials Project"}, "values": {"magnetic_order": "ferromagnetic", "kind_of_order_is_decided_in_this_method": false, "net_moment_μB_per_formula_unit": 1.0, "magnetisation_T": 0.03, "site_moments_μB": {"W": 0.64}, "with_spin_orbit": {"sizes_of_spin_moments_μB": {"W": 0.62}, "net_spin_moment_μB_per_formula_unit": 0.96}, "without_it_on_the_same_k_points": {"sizes_of_spin_moments_μB": {"W": 0.64}, "net_spin_moment_μB_per_formula_unit": 1.0}, "list_of_orders": [{"order": "spins opposed in all of the W–W pairs at 6.67 Å, all at 7.41 Å and all at 8.01 Å", "energy_meV_per_magnetic_atom": -0.2}, {"order": "spins opposed in all of the W–W pairs at 6.67 Å, none at 7.41 Å and all at 8.01 Å", "energy_meV_per_magnetic_atom": -0.1}, {"order": "spins opposed in none of the W–W pairs at 6.67 Å, all at 7.41 Å and none at 8.01 Å", "energy_meV_per_magnetic_atom": -0.1}, {"order": "spins opposed in none of the W–W pairs at 6.67 Å, none at 7.41 Å and all at 8.01 Å", "energy_meV_per_magnetic_atom": -0.1}, {"order": "parallel spins", "energy_meV_per_magnetic_atom": 0}]}, "ground_state": {"method": "r²SCAN+U+rVV10", "program": "dft", "energy_above_hull_meV_per_atom": 0}, "notes_on_the_results": {"notes": ["By their coarse meshes of k-points, the list's energies can be several meV off.", "The lowest orders that were compared lie within 1 meV per magnetic atom of each other, so in this method the crystal would order only below about 10 K, if at all, unless other pairs of spins couple more strongly.", "The magnetic order is undecided, since the lowest states are too close to rank with confidence. One of them has opposed spins and no net moment, and the values are for another.", "This is the lowest state found from nine collinear starts. The list's distances and energies, per W, are from rougher runs with fewer k-points, on the structure relaxed from parallel spins. With the full k-points, and relaxed only where that promised a gain, the best other state lies 0.1 meV per W higher. The gap depends on the order: in r²SCAN+U+rVV10 and on the same k-points, another state, with opposed spins and no net moment, has a gap that is 0.17 eV wider. The list leaves out further states, from 0.0 up.", "The electrons with a U may settle in several states, and this is the lowest that a search found in this cell.", "The gap in r²SCAN+U+rVV10 may be too narrow, but a U on Mo or W can also open a gap in a crystal that is really a metal."]}}